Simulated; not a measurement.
{"formula": "TiCoPtGa", "space_group": "F-43m", "property": "plasma frequency and Fermi velocity", "method": {"name": "r²SCAN", "program": "The DFT code and BoltzTraP2 26.3.1", "known_error": "In our tests on 28 metals, its plasma frequencies missed the measured ones by 13% in the median and were mostly too high, most of all in the magnets Fe and FeSn, at 1.7 and 2.6 times the measured."}, "notes": ["BoltzTraP2 interpolated the bands from 120 irreducible k-points. The sums over the Fermi surface are at 300 K, without spin–orbit coupling. The plasma frequency is Drude's, unscreened. All electrons are taken to have one mean free path λ, which isn't calculated. Correlations that make electrons heavier are left out.", "These are the figures of the magnetic order that is given, and can change much with that order.", "The remaining notes are on the crystal's structure and ground state.", "r²SCAN can give a metal moments that are too large, or that the real one lacks, and can choose the wrong order."], "caution": "The crystal's structure or ground state is in some doubt; see the notes after the results.", "structure": {"cell": {"a": 6.072}, "sites": [["Ti", "4a", 0, 0, 0], ["Co", "4c", 0.25, 0.25, 0.25], ["Pt", "4d", 0.75, 0.75, 0.75], ["Ga", "4b", 0.5, 0.5, 0.5]], "relaxed_in": "r²SCAN", "starting_structure": "a calculated one from the Alexandria database"}, "values": {"plasma_frequency_eV": 1.73, "rms_fermi_velocity_1e5_m_per_s": 3.0, "resistivity_times_mean_free_path_1e-16_ohm_m2": 50.4, "spin_polarisation_of_current_percent": 100}, "ground_state": {"method": "r²SCAN", "program": "dft", "energy_above_hull_meV_per_atom": 0, "magnetic_order": "ferromagnetic", "kind_of_order_is_decided_in_this_method": false}, "notes_on_the_results": {"notes": ["The mean plasma frequency is 1.72 eV for the majority spin and 0.08 eV for the minority spin, which add in squares. In these sums the two spins have 0.17 and 0.00 states per eV and atom. With one relaxation time, the current's spin polarisation is 100%, in favour of the majority spin.", "The remaining notes are on the crystal's structure and ground state.", "The magnetic order is undecided, since the lowest states are too close to rank with confidence."]}, "run_times": {"this_property": ["r²SCAN single point with band energies, 3 runs (4 atoms, 16×16×16 k-mesh, spin-polarised): from 14 s (bands at 56 k-points) to 21 s (bands at 320 k-points) on 4 vCPUs (AMD EPYC), summing to 50 s.", "BoltzTraP2, band interpolation and Boltzmann transport, 2 runs (4 atoms, 7 bands): 5 s (56 irreducible k-points) and 5 s (120 irreducible k-points) on 4 vCPUs (Intel Xeon).", "Together these used 4.0 vCPU-minutes."]}}